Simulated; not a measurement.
{"formula": "Mg2B24C", "space_group": "P-4n2", "property": "surface energy and band edges", "of": {"face": "(0 0 1)", "terminations": ["Mg, with 2 B at 0.64 Å beneath it as cut", "2 B, with 10 B at 0.19 Å beneath it as cut"]}, "method": {"name": "r²SCAN on a slab, with HSE06 for the band edges that are marked so", "program": "dft", "known_error": "In our tests on ten faces, ionisation energies were on average 0.4 eV off in HSE06 and 0.8 in r²SCAN, and up to 1.1 and 1.7 too low (MgO), and seven faces' affinities 0.3 and 0.4 eV off on average, and up to 0.9 and 1.2; the surface energy is untested."}, "notes": ["The band edges given are the crystal's own.", "Broken B–B bonds may be left dangling, and a face that rebonds can have a far lower energy and other band edges.", "The surface stress is rough: in our test on one face of a metal, it went from 0.8 to 1.9 N/m with the mesh and the thickness.", "The cut breaks 27.5 B–B (1.68 to 2.08 Å), 10.0 Mg–B (2.12 to 2.47 Å) and 2.5 Mg–C (2.54 Å) bonds per nm², for the two new faces together.", "The slab's two sides differ, so its energy and stress are their means, and any pair of numbers is in the order of the terminations.", "The slab is bare and stoichiometric. A learned potential (PET-OMat) chose its cut and starting positions, from which r²SCAN relaxed it, with its middle held. A reconstruction may have been missed.", "The remaining notes are on the crystal's structure and ground state.", "The gap in r²SCAN is typically 20 to 30% too narrow, by our tests."], "caution": "Some of these results are doubtful; see the notes after them.", "structure": {"cell": {"a": 8.947, "c": 5.077}, "sites": [["Mg", "2a", 0, 0, 0], ["Mg", "2c", 0, 0.5, 0.25], ["B", "8i", 0.0778, 0.2407, 0.9153], ["B", "8i", 0.0797, 0.3252, 0.5985], ["B", "8i", 0.0926, 0.7692, 0.0874], ["B", "8i", 0.0985, 0.6938, 0.4164], ["B", "8i", 0.116, 0.1283, 0.6245], ["B", "8i", 0.2354, 0.2514, 0.4149], ["C", "2b", 0, 0, 0.5]], "relaxed_in": "r²SCAN", "starting_structure": "a calculated one from the Materials Project", "slab": {"atoms": 216, "thickness_A": 20.3, "surface_cell": {"a": 8.95, "b": 8.95, "gamma": 90.0}}}, "values": {"mean_surface_energy_J_per_m2": 3.22, "ionisation_energy_eV": [5.32, 5.93], "electron_affinity_eV": [2.58, 3.19], "ionisation_energy_hse06_eV": [5.6, 6.39], "electron_affinity_hse06_eV": [2.21, 3.0], "work_function_eV": [4.4, 5.01], "mean_tensile_surface_stress_averaged_over_directions_N_per_m": 1.6, "outer_atoms_move_out_from_slab_middle_A": [{"Mg": 0.08}, {"B": -0.23}]}, "ground_state": {"method": "r²SCAN", "program": "dft", "energy_above_hull_meV_per_atom": 0, "magnetic_order": "none"}, "notes_on_the_results": {"notes": ["The slab has no gap, because its faces have states of their own or charge passes between them. Moments or a larger reconstruction could open a gap and lower the energy.", "HSE06 was run on a mesh that is coarse for a slab with no gap, so its band edges are less sure.", "Another cut of this face gives 3.19 J/m², as the mean of its two sides."]}, "run_times": {"this_property": ["The learned potential PET-OMat, first guess at the structure, which DFT may not use (54 atoms): 16 s on 4 vCPUs (AMD EPYC).", "The learned potential PET-OMat, screening and relaxations of candidate slabs, 5 runs: from 9 s (at most 128 atoms) to 8.6 min (at most 200 atoms, 4 faces) on 16 vCPUs, summing to 19 min.", "r²SCAN single point, 33 runs: from 16 s (54 atoms, 108 k-points) to 9.7 min (216 atoms, 49 k-points, cell with vacuum) on 16 vCPUs (AMD EPYC), summing to 84 min.", "r²SCAN single point, 3 runs (54 atoms): from 24 s (36 k-points) to 29 s (32 k-points) on 4 vCPUs (AMD EPYC), summing to 80 s.", "r²SCAN relaxation in a fixed cell, 12 runs (cell with vacuum): from 48 s (108 atoms, 8 k-points, 8 steps) to 4.8 min (162 atoms, 24 k-points, 8 steps) on 16 vCPUs (AMD EPYC), summing to 26 min.", "r²SCAN single point with band energies, 3 runs (cell with vacuum): from 1.7 min (162 atoms, 18 k-points, bands at 22 k-points) to 4.7 min (216 atoms, 16 k-points, bands at 20 k-points) on 16 vCPUs (AMD EPYC), summing to 11 min.", "r²SCAN single point with band energies, 2 runs (54 atoms, bands at 1 k-point): 16 s (16 k-points) and 26 s (45 k-points) on 4 vCPUs (AMD EPYC).", "HSE06 single point with band energies (54 atoms, 45 k-points, bands at 1 k-point): 94 s on 16 vCPUs (AMD EPYC).", "HSE06 single point, 3 runs (108 atoms, 8 k-points, cell with vacuum): 30 to 57 min each on 16 vCPUs (AMD EPYC), summing to 2.1 h.", "HSE06 single point, 2 runs (162 atoms, cell with vacuum): 44 min (4 k-points) and 61 min (9 k-points) on 32 vCPUs (AMD EPYC).", "Together these used 127 vCPU-hours.", "These runs were for 6 cuts of its faces together."]}}